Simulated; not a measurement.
{"formula": "Th2Ga2Te", "space_group": "R-3m", "property": "electric field gradients and quadrupole couplings", "method": {"name": "r²SCAN+rVV10", "program": "dft", "known_error": "In our tests on 74 crystals, 83 quadrupole couplings of various elements lay typically 10% from the measured ones, and within 25% four times in five, though small ones can be far off."}, "notes": ["The gradients are for atoms at rest. Vzz is the tensor's principal value of largest size. A coupling is the size of eQVzz/h, for the isotope's tabulated quadrupole moment Q (Stone, IAEA, INDC(NDS)-0833, 2021).", "Spin–orbit coupling is left out, which can move the gradients at and beside Th and Te. In our tests it moved some heavy elements' by next to nothing, and Bi's in Bi₂Se₃ by over half.", "We haven't compared a gradient at Th with measurement, so the known error doesn't cover it."], "caution": "Some of these results are doubtful; see the notes after them.", "values": {"sites": {"Th": {"Vzz_1e21_V_per_m2": 1.89, "asymmetry": 0.0, "isotope": "229Th", "quadrupole_coupling_size_MHz": 142, "highest_NQR_line_MHz": 42.7}, "Ga": {"Vzz_1e21_V_per_m2": -3.49, "asymmetry": 0.0, "Vzz_axis": "along c", "isotope": "69Ga", "quadrupole_coupling_size_MHz": 14.4, "highest_NQR_line_MHz": 7.22}, "Te": {"Vzz_1e21_V_per_m2": 1.99, "asymmetry": 0.0}}}, "structure": {"cell": {"a": 4.223, "c": 25.111}, "sites": [["Th", "6c", 0, 0, 0.4187], ["Ga", "6c", 0, 0, 0.1682], ["Te", "3a", 0, 0, 0]], "relaxed_in": "r²SCAN+rVV10", "starting_structure": "a guess, made by putting other elements into another crystal's structure, and relaxing or resizing it with learned potentials"}, "ground_state": {"method": "r²SCAN+rVV10", "program": "dft", "energy_above_hull_meV_per_atom": 0, "magnetic_order": "none"}, "notes_on_the_results": {"notes": ["By Löwdin's projections, Ga's p orbital along the axis of Vzz holds 0.90 electrons, and the two across it 0.74 each on average. These counts move charge from anions to cations, so they compare only between sites with like neighbours, and to about 0.03 electron. In our tests an imbalance of under 0.2 electron followed the gradient poorly.", "At Th and Te, a coarser mesh of k-points may change the gradient by up to a quarter, or by 0.04 × 10²¹ V/m² where it is small."]}, "run_times": {"this_property": ["r²SCAN+rVV10 single point with electric field gradients (5 atoms, 3,200 k-points): 7 s on 16 vCPUs (AMD EPYC).", "r²SCAN+rVV10 single point with electric field gradients (5 atoms, 1,350 k-points): 23 s on 4 vCPUs (Intel Xeon).", "r²SCAN+rVV10 single point (5 atoms, 722 k-points): 38 s on 4 vCPUs (Intel Xeon).", "Together these used 5.9 vCPU-minutes."]}}